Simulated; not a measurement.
{"kind": "the pinning of a ferroelectric domain wall by a point defect", "material": "AlN", "phase": "wurtzite (P6₃mc), whose non-polar parent has flat hexagonal layers. That phase is assumed, and needn't be the stable one, nor switch in practice", "condition": "on its own relaxed lattice", "wall": "180° wall on (21-30), an IDB* with a kink every 2½ cells, whose step moves those kinks", "defect": "Sc in place of Al paired with a vacancy of N, with a charge of +1", "site": "at (0.333, 0.667, 0) and (0.333, 0.667, −0.5) of the non-polar parent's cell", "method": "Plane-wave PAW DFT at 0 K, with no applied field and no zero-point energy, in our DFT code, whose builds are named with the runs below. The main method is r²SCAN+rVV10, on whose forces the structures were relaxed. The periodic cell has 216 sites and two walls, and is 27 Å long. Its vectors are held at the clean cell's, midway through a step. The defect repeats every 8.2 Å along the wall, one to 82 Å², and every energy is for that area. A uniform background balances its charge, with no correction. Its images make a charged sheet, whose field can attract a wall that is more polarisable than a domain. One wall was put at 8 places, 1.0 Å apart. At each, the defect began on its own site, wherever the switching had carried that, and its diffusion wasn't searched. Deep in a domain the defect lies 8.5 Å or more from either wall. Each time DFT relaxed it, the learned potential PET-MAD then relaxed 11 shaken copies, and DFT tried the lowest other forms that it found, and those from the wall's other places, if any. A wall's stated distance leaves out any slide or lean of under a fifth of a step. At its lowest place, the host's moves and any empty site count from a clean cell whose wall lies only about there, which can shift them by 0.1 Å or more. A climbing elastic band joins each place to the next. It began on the clean wall's path, and on another too where PET-MAD found a lower one from other orders of the moving rows. The values in r²SCAN, PBEsol, LDA and HSE06 are single points on the main method's structures, stretched to each one's own lattice, which tend to agree better than separate relaxations would. Our DFT code's energies are on a shifted 2×2×1 k-mesh, at a cutoff of 540 eV (510 in HSE06). Its search for lower electronic states was on for each of those points. They began as closed shells, and all of the main method's were also tested with spin.", "numerical_checks": "For 55 cases in AlN, GaN and ZnO, a cell of 1.5 or 2 times the area, with longer columns, changed 54 bindings by 0.012 eV on average (7% of their mean size, and 0.15 eV at most, though some under 0.04 eV rose by half or more), and one by 0.22 eV, or 46% (GaN's N vacancy with a charge of +3, which took another form in the wider cell). But the barrier through the defect, less the clean wall's, fell in 46 of the 47 that have one, on average by about 100% of its mean size, and in nine enough to change its sign. For three defects in PbTiO₃, at 2.25 times the area, those two changes were 27% and 87%. For six at HfO₂'s Pbca wall, at twice the area, they were 7% and 104%, and for a charged vacancy the second changed sign. At another of HfO₂'s (010) walls three bindings fell by 8 to 38%, most for a charged vacancy that had held the wall partway through a step. So barriers, and such bindings, hold only for the cell that is named. Other walls of fluorites, and the niobates, hadn't been compared so. In 16 cases VASP's bindings on the same structures differed by 4% on average. Three times as many shaken copies changed none of 15 defects in AlN, HfO₂ and PbTiO₃ by over 1 meV, but shakes can miss a lower form altogether. Only fluorites can have had such starts, and the method says if they did. ", "series": ["The 180° wall on (21-30), an IDB* with a kink every 2½ cells, whose step moves those kinks, in AlN, on its own relaxed lattice, with a defect at (0.333, 0.667, 0) and (0.333, 0.667, −0.5) of the non-polar parent's cell, in a supercell of 216 sites, changing the defect"], "lab_check": "No measured barrier or binding energy was found, nor any directly measured wall energy, so those are unchecked. The main method met five of six marks on walls' structure and gap, which were set beforehand. At GaN's (10-10) wall one domain's Ga layers lie 7.5 pm along c from the other's N layers, against a measured 8 ± 1 (7% less), and the wall expands by 4.7 pm, against 0 ± 4, which is the miss (1.7% of the planes' spacing; Labat et al., doi:10.1021/acsnano.5b03857). That plane is lower than (11-20), as is seen. The gap there is unchanged within 0.4%, where luminescence suggests a fall of 0.55% (arXiv:1607.04036). That met its mark only barely, so small changes of a gap shouldn't be trusted. In GaN with 31% Sc, the steps between facing columns are 2% larger for the metals, and 15% smaller for N, than those imaged in a film that its authors modelled at that share (arXiv:2312.08645).", "frame": "The wall lies in the xy plane, with the domain A above it and B below, and a step moves it upwards, so that B grows. From the non-polar parent, A's cations are shifted against its anions towards +x, and B's towards −x, and at a 90° wall both towards +z as well. A row is a line of atoms along x.", "meanings": "The binding energy is how far the lowest of the wall's places lies below the defect deep in the domain that it prefers. It's about zero or negative for a defect that repels the wall. The highest climb is the largest rise from any place to a later one as the wall passes, where steps beyond those calculated are taken to have the clean barrier.", "binding_energy_eV": {"r²SCAN+rVV10": 0.254, "r²SCAN": 0.247, "PBEsol": 0.271, "LDA": 0.291, "HSE06": 0.268}, "energy_deep_in_B_less_that_deep_in_A_eV": {"r²SCAN+rVV10": -0.219, "r²SCAN": -0.211, "PBEsol": -0.178, "LDA": -0.189, "HSE06": -0.199}, "clean_wall's_barrier_eV": {"r²SCAN+rVV10": 1.025, "r²SCAN": 1.027, "PBEsol": 0.94, "LDA": 0.976, "HSE06": 1.011}, "barrier_of_the_step_through_the_defect_upwards_and_downwards_eV": {"r²SCAN+rVV10": [0.58, 0.621], "r²SCAN": [0.594, 0.634], "PBEsol": [0.514, 0.543], "LDA": [0.536, 0.56], "HSE06": [0.584, 0.627]}, "highest_climb_to_pass_the_defect_upwards_and_downwards_eV": {"r²SCAN+rVV10": [1.358, 1.512], "r²SCAN": [1.357, 1.499], "PBEsol": [1.263, 1.402], "LDA": [1.32, 1.472], "HSE06": [1.361, 1.491]}, "agreement": "The methods agree on the sign of the defect's binding energy to the wall, and span 15% of the largest value. The methods agree on the sign of the barrier of the step through the defect, as the mean of its two directions, less the clean wall's, and span 5% of the largest value. The methods agree on the sign of the highest climb to pass the defect, in the harder direction, less the clean wall's barrier, and span 7% of the largest value.", "as_the_wall_passes": {"states": ["defect deep in A", "wall 3.4 Å below the pair's middle", "top of band 1", "wall 2.4 Å below the pair's middle", "top of band 2", "wall 1.4 Å below the pair's middle", "top of band 3", "wall 0.3 Å below the pair's middle", "top of band 4", "wall 0.7 Å above the pair's middle", "top of band 5", "wall 1.7 Å above the pair's middle", "top of band 6", "wall 2.7 Å above the pair's middle", "top of band 7", "wall 3.7 Å above the pair's middle", "defect deep in B"], "energies_eV": {"r²SCAN+rVV10": [0.0, -0.047, 1.039, 0.058, 0.785, -0.473, 0.577, -0.365, 0.215, -0.406, 0.819, -0.183, 0.885, -0.169, 0.859, -0.235, -0.219], "r²SCAN": [0.0, -0.049, 1.042, 0.061, 0.796, -0.458, 0.596, -0.347, 0.247, -0.386, 0.833, -0.173, 0.899, -0.159, 0.872, -0.227, -0.211], "PBEsol": [0.0, -0.036, 0.954, 0.044, 0.706, -0.448, 0.512, -0.364, 0.15, -0.393, 0.754, -0.162, 0.814, -0.142, 0.802, -0.19, -0.178], "LDA": [0.0, -0.036, 0.992, 0.048, 0.72, -0.48, 0.517, -0.392, 0.144, -0.416, 0.78, -0.172, 0.84, -0.153, 0.828, -0.202, -0.189], "HSE06": [0.0, -0.045, 1.024, 0.059, 0.778, -0.467, 0.569, -0.361, 0.224, -0.404, 0.827, -0.161, 0.894, -0.149, 0.865, -0.214, -0.199]}}, "in_r²SCAN+rVV10": {"clean_wall_energy_mJ_per_m2": 292, "single_domain": {"lattice_Å": {"a": 3.104, "c": 4.973}, "change_of_polarisation_as_the_wall_passes_by_Berry_phases_µC_per_cm2": 269.7}, "deep_in_A": {"Sc in place of Al": {"distances_to_the_nearest_counter_ions_Å": [2.03, 2.03, 2.04, 2.09, 3.59], "Bader_charge": 1.88}, "a vacancy of N": {"distances_of_the_nearest_counter_ions_from_the_empty_site_Å": [1.95, 1.97, 1.98, 2.12, 3.07]}, "from_the_first_part_to_the_second_Å": [-3.07, 0.0, 0.0], "furthest_move_of_a_host_atom": "Al, by 0.22 Å"}, "deep_in_B": {"Sc in place of Al": {"distances_to_the_nearest_counter_ions_Å": [2.01, 2.01, 2.02, 3.01, 3.6], "Bader_charge": 1.8}, "a vacancy of N": {"distances_of_the_nearest_counter_ions_from_the_empty_site_Å": [1.9, 1.96, 1.97, 1.97, 3.12]}, "from_the_first_part_to_the_second_Å": [-1.9, 0.0, 0.0], "furthest_move_of_a_host_atom": "N, by 0.13 Å"}, "at_the_lowest_of_the_wall's_places": {"Sc in place of Al": {"distances_to_the_nearest_counter_ions_Å": [2.02, 2.02, 2.02, 2.24, 3.6], "Bader_charge": 1.87}, "a vacancy of N": {"distances_of_the_nearest_counter_ions_from_the_empty_site_Å": [1.82, 1.9, 1.91, 2.59, 3.03]}, "from_the_first_part_to_the_second_Å": [-3.03, 0.0, -0.01], "furthest_move_of_a_host_atom": "Al, by 0.68 Å"}}, "from_the_last_filled_level_to_the_first_empty_one_on_the_k-mesh_deep_in_A_deep_in_B_and_at_the_lowest_place_eV": {"about": "The charged sheet bends the bands across this cell, which can narrow these by 1 eV or more, and in a squat cell its images can widen them. So they're neither the crystal's gap nor a lone defect's level.", "r²SCAN+rVV10": [3.63, 3.23, 3.7], "HSE06": [4.18, 3.89, 4.32], "with_the_walls_and_no_defect": {"r²SCAN+rVV10": 5.59, "HSE06": 6.35}}, "structure_in_r²SCAN+rVV10": {"about": "The atoms within 3.9 Å of the first-named part of the defect at the lowest of the wall's places, in Å from it.", "atoms": ["Sc 0.000 0.000 0.000", "N 0.002 -0.623 -1.917", "N -0.575 1.907 0.328", "N -0.582 -1.284 1.447", "N 2.236 -0.025 -0.080", "Al 1.886 -0.625 -1.887", "Al -2.440 1.776 0.297", "Al -2.447 -1.205 1.351", "Al 2.506 -1.248 1.390", "Al 2.510 1.842 0.305", "Al 0.022 2.364 2.048", "Al 0.019 -0.614 3.091", "Al 0.025 -2.991 1.005", "Al 0.023 2.993 -1.064", "Al -0.643 -2.331 -2.177", "Al -0.646 0.593 -3.171", "N -0.564 1.155 3.358", "N -0.545 -3.498 -0.706", "N 1.917 2.333 2.003", "Al -3.125 -0.576 -1.742", "N 1.914 -0.601 3.028", "N -0.069 2.334 -2.820", "N 1.917 -2.964 0.979", "N 1.933 2.948 -1.055"]}, "run_times": ["r²SCAN+rVV10 relaxation of the unit cell in our DFT code, with starts or steps proposed by the learned potential PET-MAD, and its Berry phases (4 atoms): 26 s on 8 vCPUs (AMD EPYC).", "r²SCAN+rVV10 relaxations and elastic bands of a clean wall in our DFT code, with starts or steps proposed by the learned potential PET-MAD (108 atoms): 710 s on 8 vCPUs (AMD EPYC).", "r²SCAN+rVV10 single points in our DFT code, with a search for lower electronic states, 2 runs (108 to 216 atoms): 142 to 404 s each on 8 vCPUs (AMD EPYC).", "r²SCAN+rVV10 relaxations and elastic bands of the clean wall in the defect's cell, in our DFT code, with starts or steps proposed by the learned potential PET-MAD (216 atoms): 2,170 s on 16 vCPUs (AMD EPYC).", "r²SCAN+rVV10 relaxations of the defect with the wall at one place, in our DFT code, with starts or steps proposed by the learned potential PET-MAD, 10 runs (215 atoms): 127 to 311 s each on 8 vCPUs (AMD EPYC).", "r²SCAN+rVV10 relaxations in our DFT code, where the defect's forms at the wall's places differed, from each other's (215 atoms): 333 s on 8 vCPUs (AMD EPYC).", "r²SCAN+rVV10 elastic bands of one step of the wall, in our DFT code, with starts or steps proposed by the learned potential PET-MAD, 7 runs (215 atoms): 571 to 1,429 s each on 8 vCPUs (AMD EPYC).", "r²SCAN relaxation of the unit cell in our DFT code, with starts or steps proposed by the learned potential PET-MAD, and its Berry phases (4 atoms): 22 s on 8 vCPUs (AMD EPYC).", "r²SCAN single points in our DFT code, with a search for lower electronic states, 2 runs (215 to 216 atoms): 356 to 1,406 s each on 8 vCPUs (AMD EPYC).", "PBEsol relaxation of the unit cell in our DFT code, with starts or steps proposed by the learned potential PET-MAD, and its Berry phases (4 atoms): 20 s on 8 vCPUs (AMD EPYC).", "PBEsol single points in our DFT code, with a search for lower electronic states, 2 runs (215 to 216 atoms): 223 to 464 s each on 8 vCPUs (AMD EPYC).", "LDA relaxation of the unit cell in our DFT code, with starts or steps proposed by the learned potential PET-MAD, and its Berry phases (4 atoms): 17 s on 8 vCPUs (AMD EPYC).", "LDA single points in our DFT code, with a search for lower electronic states, 2 runs (215 to 216 atoms): 212 to 364 s each on 8 vCPUs (AMD EPYC).", "HSE06 relaxation of the unit cell in our DFT code, with starts or steps proposed by the learned potential PET-MAD (4 atoms): 19 s on 8 vCPUs (AMD EPYC).", "HSE06 single points in our DFT code, with a search for lower electronic states, 2 runs (215 to 216 atoms): 95 to 171 s each on one H200.", "r²SCAN+rVV10 single points in our DFT code, with a search for lower electronic states (215 atoms): 3,029 s on 16 vCPUs (AMD EPYC)."]}